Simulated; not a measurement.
{"formula": "TiN", "space_group": "Fm-3m", "property": "the elastic constants, and the bulk, shear and Young's moduli, in a hybrid", "method": {"name": "small strains in a hybrid, starting from the crystal as relaxed in PBE0", "program": "dft", "run_in": "PBE0", "in_general": "The crystal is strained slightly along each independent direction, in the hybrid that relaxed it and its own magnetic order. Each cell's atoms are relaxed on a coarse k-mesh, and r²SCAN's change of stress on a fine one corrects for that, except in a magnetic or correlated insulator, or where a strain nearly closes r²SCAN's gap. The moduli are Hill's means at 0 K. The DFT code relaxes the crystal and each strained cell's atoms, and gives the stresses. Our own scripts combine them and fit the constants.", "caveats": ["The DFT code strained the relaxed crystal in PBE0. Its largest moment is 0.05 μB. Its stresses are corrected for a coarse k-mesh by runs of r²SCAN."]}, "caution": "Some of these results are doubtful; see the notes after them.", "values": {"bulk_modulus_in_GPa": 316, "shear_modulus_in_GPa": 208, "Young's_modulus_in_GPa": 511}, "structure": {"cell": {"a": 4.206}, "sites": [["Ti", "4a", 0, 0, 0], ["N", "4b", 0.5, 0.5, 0.5]], "relaxed_in": "PBE0", "starting_structure": "a measured one from the Crystallography Open Database"}, "notes_on_the_results": {"notes": ["The DFT code strained the relaxed crystal in PBE0. Its largest moment is 0.05 μB. Its stresses are corrected for a coarse k-mesh by runs of r²SCAN. r²SCAN has next to no gap there, so that correction is rough. With unscreened exchange a metal's shear constants may be further off.", "Elastic constants in GPa (atoms relaxed under strains of about 2%): C₁₁ = 641, C₁₂ = 154, C₄₄ = 187.", "A polycrystal, by Hill's mean: bulk modulus 316 GPa, shear modulus 208 GPa, Young's modulus 511 GPa, Poisson's ratio 0.23.", "With 3,375 k-points on the coarse mesh in place of 2,197, the bulk and shear moduli are 316 and 211 GPa, and single strains' stiffnesses move by up to 8%.", "Held at the hybrid's lattice and not its own, and with its atoms relaxed, r²SCAN gives a bulk modulus of 322 GPa and a shear modulus of 212 GPa."], "on_the_method": {"caveats": ["r²SCAN has next to no gap there, so that correction is rough. With unscreened exchange a metal's shear constants may be further off.", "With 3,375 k-points on the coarse mesh in place of 2,197, the bulk and shear moduli are 316 and 211 GPa, and single strains' stiffnesses move by up to 8%."]}}, "run_times": {"this_calculation": ["r²SCAN relaxation in a fixed cell for the elastic constants, 6 runs (2 atoms, 27×27×27 k-mesh, spin-polarised, 1 step): 4 to 34 s each on 16 vCPUs, summing to 1.8 min.", "PBE0 relaxation in a fixed cell for the elastic constants, 6 runs (2 atoms, 13×13×13 k-mesh, spin-polarised, 1 step): 48 s to 2.7 min each on 16 vCPUs, summing to 12 min.", "r²SCAN single point for the elastic constants, 8 runs (2 atoms): from 2 s (13×13×13 k-mesh) to 20 s (27×27×27 k-mesh) on 4 vCPUs (Intel Xeon), summing to 67 s.", "PBE0 single point for the elastic constants, 2 runs (2 atoms, 15×15×15 k-mesh): 74 s to 5.0 min each on 16 vCPUs.", "Together these used 5.4 vCPU-hours."]}}